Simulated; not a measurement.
{"material": "amorphous In₈₁Mg₁₉ oxide", "nominal_atomic_percent": {"In": 33.68, "Mg": 7.9, "O": 58.42}, "how_its_cells_were_made": "The learned potential PET-MAD-S 1.6 cooled 6 melts of about 101 atoms (starting temperature 3100 to 3500 K) at 67 to 210 K/ps, with its pressure corrected to DFT's, to 45% of their starting temperature, and then to 300 K in a few ps. VASP, in r²SCAN+rVV10 without spin, then relaxed each glass's atoms and volume at 0 K. Springs kept the hot anions from pairing. So fast a quench leaves more disorder than a real glass has, and the composition may really crystallise or unmix.", "cell": "Number 5 of 6. One cell's values scatter about the glass's.", "atoms_in_the_cell": {"In": 34, "Mg": 8, "O": 59}, "structure": {"method": "A learned potential's quench, last relaxed in r²SCAN+rVV10 by our DFT code.", "cubic_cell_side_angstrom": 10.996, "positions_angstrom": {"In": [[0.52, 7.51, 10.59], [1.44, 9.32, 2.3], [1.29, 3.21, 4.92], [6.03, 10.49, 7.38], [4.07, 10.94, 2.05], [6.65, 1.07, 0.54], [3.08, 0.27, 7.48], [4.1, 7.09, 2.26], [6.43, 2.73, 5.85], [4.02, 5.82, 10.1], [10.35, 7.59, 7.79], [9.49, 1.86, 9.88], [6.69, 8.15, 0.87], [0.91, 10.7, 9.86], [0.87, 9.81, 5.76], [1.07, 4.15, 10.42], [8.11, 8.35, 5.7], [4.02, 3.37, 2.51], [9.18, 4.18, 7.71], [1.61, 6.57, 5.06], [6.46, 3.19, 9.19], [6.41, 5.83, 7.22], [9.29, 0.57, 6.96], [3.96, 9.48, 10.3], [3.7, 2.29, 10.42], [3.09, 7.9, 7.43], [9.65, 0.77, 3.84], [9.46, 4.11, 4.56], [0.8, 5.58, 2.19], [6.87, 10.8, 4.0], [6.94, 6.02, 3.42], [8.45, 9.39, 9.66], [9.62, 8.4, 2.9], [8.56, 4.27, 1.24]], "Mg": [[8.18, 6.37, 10.01], [4.32, 5.18, 4.74], [9.36, 10.84, 1.13], [3.43, 3.79, 7.26], [1.12, 1.81, 1.9], [4.23, 9.25, 4.69], [3.73, 1.4, 4.96], [0.83, 2.56, 7.8]], "O": [[2.65, 4.73, 5.68], [7.88, 1.24, 5.3], [2.38, 2.12, 6.57], [8.3, 6.97, 7.24], [7.95, 4.26, 6.01], [10.68, 3.49, 6.34], [8.64, 9.78, 4.21], [4.84, 3.13, 4.57], [2.42, 3.4, 8.95], [2.85, 10.54, 5.46], [8.7, 6.97, 4.11], [0.22, 7.55, 1.66], [1.18, 6.9, 7.13], [2.14, 0.17, 1.57], [5.57, 1.39, 9.68], [5.48, 10.13, 0.63], [10.0, 9.14, 6.51], [7.94, 4.17, 3.17], [2.0, 5.98, 10.8], [2.91, 0.46, 9.64], [5.93, 6.12, 5.27], [6.19, 9.36, 5.58], [7.72, 6.12, 0.94], [7.05, 7.96, 9.81], [2.32, 3.17, 0.89], [2.55, 6.0, 3.1], [10.11, 6.4, 9.51], [10.86, 0.9, 8.42], [3.44, 7.6, 5.42], [6.03, 7.86, 2.8], [7.86, 2.85, 10.95], [2.49, 2.26, 3.5], [5.0, 1.09, 6.66], [4.93, 4.06, 10.47], [4.43, 9.48, 8.26], [5.43, 3.84, 7.39], [10.49, 9.09, 9.55], [8.64, 8.96, 1.06], [0.7, 8.39, 4.19], [7.55, 4.96, 8.86], [5.0, 5.2, 2.72], [10.86, 1.06, 0.29], [10.58, 3.54, 9.14], [10.62, 4.45, 0.98], [4.82, 1.83, 1.36], [1.96, 9.04, 10.86], [4.54, 7.52, 0.22], [4.37, 6.38, 8.15], [7.96, 10.18, 7.78], [8.3, 0.23, 10.51], [3.43, 8.99, 2.8], [1.73, 9.61, 7.8], [0.22, 5.17, 4.16], [10.83, 0.64, 5.55], [7.9, 0.72, 2.31], [10.62, 10.37, 2.54], [4.9, 0.13, 3.89], [8.26, 2.23, 8.08], [10.64, 2.57, 3.42]]}}, "density": {"method": "The volume that VASP's r²SCAN+rVV10 gave after the learned potential's quench.", "known_error": "It was 4% from the measured density (root mean square) in 45 oxide glasses and dense films.", "g_per_cm3": 6.3}, "thermal_conductivity": {"method": "Calculated by the harmonic theory of Allen and Feldman, in r²SCAN+rVV10 without spin, by our plane-wave PAW DFT code. That relaxed the cell's atoms again at its volume, to 0.003 eV/Å, and found its force constants by perturbation theory, at 500 eV and Γ. They were interpolated to 4×4×4 wavevectors, with the long-ranged forces of the Born charges. A mode's diffusivity sums its couplings to the others by the heat flux, and we gave that sum's delta function a Gaussian's standard deviation of 1 meV, which is four spacings of the lower half of the modes. The modes have Bose–Einstein statistics, and the structure is frozen at every temperature. Anharmonicity, the long free paths of sound waves, any electrons' heat and a film's interfaces are left out.", "known_error": "It usually reads low, and it failed its check on films. For about 55 bulk oxide glasses at room temperature, it gave a median 0.8 of the measured value, and 0.65 to 1.1 for eight in ten. About a quarter of those were measured as diffusivities, which we multiplied by our own heat capacities. For 19 oxide and nitride films the median was 0.8 too, but that range was 0.5 to 1.6, and it predicted the changes between one laboratory's films no better than assuming none. In–Zn and In–Ga–Zn oxides read 0.45 to 0.75, and no oxide of Hf or Zr could be checked. Other temperatures are nearly unchecked, and the cold values can be much lower still, as Si₃N₄'s was at 100 K.", "cautions": ["Some of these results are doubtful; see the notes after them."], "at_300_k_w_per_m_k": 0.768, "along_x_y_and_z_at_300_k_w_per_m_k": [0.808, 0.721, 0.775], "by_temperature_w_per_m_k": {"100 K": 0.43, "150 K": 0.565, "200 K": 0.659, "250 K": 0.724, "300 K": 0.768, "400 K": 0.821, "500 K": 0.849, "600 K": 0.865}, "notes_on_the_results": {"cautions": ["In this cell, the Bragg reflections are near or over our limit for a glass, so there may be some crystalline order."]}}, "dielectric_response": {"method": "Perturbation theory in r²SCAN+rVV10 by our DFT code, on a shifted 2×2×2 mesh, with the ions' part from the harmonic modes at Γ. One soft mode can dominate that part in a cell.", "known_error": "These weren't themselves checked against measurements. In 356 oxide cells both constants were a median 2% above those of a method in VASP, whose static constant erred by about 25% against measured oxides. That one was 1.6 to 1.8 times too high for five of nine films with much La or Zr, and only 0.4 to 0.6 of the four highest measured constants, those of Nb₂O₅, SrTa₂O₆, LaLuO₃ and a bismuth borate.", "electronic_dielectric_constant": 4.35, "static_dielectric_constant": 14.9, "mean_born_charges_e": {"In": 3.19, "Mg": 2.07, "O": -2.12}}, "notes_on_the_results": {"remarks": ["1 of the 6 melts showed Bragg peaks at first, and ended amorphous only when cooled again, faster."]}, "run_times": ["r²SCAN+rVV10 relaxation, perturbation theory with a field and Allen–Feldman sums in our DFT code (101 atoms): 630 s on 16 vCPUs (AMD EPYC)."]}